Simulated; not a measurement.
{"formula": "BiTeCl", "space_group": "P6_3mc", "property": "the gap in a hybrid whose share of exact exchange follows the crystal's screening", "method": {"name": "a dielectric-dependent hybrid, starting from the crystal as relaxed in r²SCAN+rVV10", "program": "dft", "run_in": "DD-r²SCANH with spin–orbit coupling", "in_general": "DD-r²SCANH is r²SCAN with a share 1/ε∞ of exact exchange at every range. Elements beyond Ni bring spin–orbit coupling, except beside some lanthanides. Zero-point motion, narrowing wide gaps by up to 1 eV, is omitted. Allowing for both, over 39 solids (Riemelmoser et al., 2026, Nat. Commun. 17, 8323) its mean error was 0.1 eV for gaps under 4.5 eV and 0.4 above. HSE06 rivals it only below 2 eV. The DFT code gives the permittivity and the levels, and our own scripts find the band edges among them.", "caveats": ["This hybrid has no fitted number, but its authors chose r²SCAN as its base by agreement with measured band gaps, and this crystal may have been among those compared."]}, "caution": "Some of these results are doubtful; see the notes after them.", "values": {"band_gap_by_DD-r²SCANH_in_eV": 0.99, "excess_of_the_least_direct_gap_over_the_band_gap_by_DD-r²SCANH_in_eV": 0.05, "electronic_permittivity_by_r²SCAN": 8.31}, "structure": {"cell": {"a": 4.257, "c": 12.628}, "sites": [["Bi", "2b", "1/3", "2/3", 0], ["Te", "2b", "1/3", "2/3", 0.3619], ["Cl", "2a", 0, 0, 0.1324]], "relaxed_in": "r²SCAN+rVV10", "starting_structure": "a calculated one from the Materials Project"}, "notes_on_the_results": {"notes": ["The DFT code calculated the crystal as relaxed in r²SCAN+rVV10, with no atom moved, in the dielectric-dependent hybrid DD-r²SCANH, which here is r²SCAN with 12.0% exact exchange at every range.", "That share is the inverse of the electronic permittivity, which by perturbation theory in r²SCAN is 8.31, the mean of the principal values 5.37, 9.78 and 9.78. One share is a rough description of screening that differs so much by direction.", "Band gap in DD-r²SCANH, with spin–orbit coupling: 0.99 eV, indirect, from a point near k = (0.03, 0.02, 0) to a point near k = (0.01, 0.01, 0). At their nearest, the two edges' k-points lie 0.06 Å⁻¹ apart. The least direct gap is 1.03 eV, at a point near k = (0.01, 0.01, 0). Without the coupling the band gap is 2.04 eV. Here k is in the reciprocal axes of the conventional cell."]}, "run_times": {"this_calculation": ["r²SCAN DFPT permittivity and Born charges with their ground state (6 atoms, 147 k-points, further k-points of its own for the field's response): 1.9 min on 4 vCPUs (AMD EPYC).", "r²SCAN-based global hybrid single point with band energies (6 atoms, 54 k-points, bands at 2 k-points): 21 s on 16 vCPUs (AMD EPYC).", "r²SCAN+SOC single point with band energies (6 atoms, 50 k-points, with a search for the band edges over many further k-points): 9 s on 16 vCPUs (Intel Xeon).", "r²SCAN-based global hybrid+SOC single point with band energies (6 atoms, 54 k-points, bands at 3 k-points): 2.6 min on 16 vCPUs (AMD EPYC).", "Together these used 57 vCPU-minutes."]}}